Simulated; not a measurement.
{"formula": "K2Ti6O13", "space_group": "C2/m", "property": "relaxed structure and ground state", "method": {"name": "PBE0", "program": "dft", "in_general": "The crystal is relaxed with density functional theory in a plane-wave PAW code, using PBE0, a hybrid functional with a quarter of exact exchange, with spin. DFT starts from a learned potential's guess (PET-MAD or PET-OMat) where that lies near the starting structure, and from the starting structure too where the guess goes far. A few collinear magnetic orders are tried wherever a moment survives, and the relaxation keeps the starting symmetry unless such an order lowers it. All this is at 0 K, for perfectly ordered crystals, without zero-point energy, spin–orbit coupling, a Hubbard U or long-range dispersion forces. Here r²SCAN relaxes each crystal first and searches its magnetic orders. PBE0 then relaxes it again on a coarser k-mesh, and its energy is corrected to the usual mesh by the change that r²SCAN shows between the two. In HSE06, where we tested it, that leaves an error of about 2 meV per atom in an insulator, and up to 20 in a metal. Where both functionals give a crystal no moments and a gap of over 0.15 eV, and r²SCAN shows that the coarser mesh displaces its structure, that is corrected in the same way."}, "values": {"volume_Å3_per_atom": 12.61, "density_g_per_cm3": 3.59, "band_gap_eV": 5.31, "least_direct_gap_eV": 5.38, "magnetic_order": "none"}, "structure": {"cell": {"a": 15.646, "b": 3.776, "c": 9.11, "beta": 100.09}, "sites": [["K", "4i", 0.4553, 0, 0.2497], ["Ti", "4i", 0.1144, 0, 0.096], ["Ti", "4i", 0.1717, 0, 0.4374], ["Ti", "4i", 0.2318, 0, 0.7773], ["O", "2a", 0, 0, 0], ["O", "4i", 0.0791, 0, 0.29], ["O", "4i", 0.1355, 0, 0.6145], ["O", "4i", 0.1666, 0, 0.9142], ["O", "4i", 0.2389, 0, 0.2395], ["O", "4i", 0.2962, 0, 0.5716], ["O", "4i", 0.3575, 0, 0.8881]], "relaxed_in": "PBE0", "starting_structure": "a measured one from the Crystallography Open Database", "before_relaxation": {"space_group": "C2/m", "cell": {"a": 15.582, "b": 3.82, "c": 9.112, "beta": 99.76}, "sites": [["K", "4i", 0.454, 0, 0.2474], ["Ti", "4i", 0.1142, 0, 0.098], ["Ti", "4i", 0.1716, 0, 0.4386], ["Ti", "4i", 0.2325, 0, 0.7762], ["O", "2a", 0, 0, 0], ["O", "4i", 0.0764, 0, 0.291], ["O", "4i", 0.133, 0, 0.616], ["O", "4i", 0.1677, 0, 0.917], ["O", "4i", 0.237, 0, 0.237], ["O", "4i", 0.2964, 0, 0.572], ["O", "4i", 0.3591, 0, 0.891]]}}, "measured": ["Measured at an unlisted temperature: a = 15.582 Å, b = 3.820 Å, c = 9.112 Å and β = 99.76° (Cid-Dresdner and Buerger, Zeitschrift für Kristallographie 117, 411, 1962; COD 9008090). The relaxed volume is 0.9% smaller. In the measured cell, the relaxed fractional coordinates put every atom within 0.05 Å of its measured place."], "notes_on_the_results": {"notes": ["Relaxed K₂Ti₆O₁₃: space group C2/m, 21 atoms in the primitive cell, 12.61 Å³ per atom, 3.59 g/cm³", "Neighbours: K has 8 O at 2.68 to 3.13 Å [3 more O at 3.37 to 3.38 Å]. Ti1, Ti2 and Ti3 have 6 O at 1.74 to 2.28 Å [TiO₆ octahedron, uneven bonds, angles 76 to 109°]. O1 has 2 Ti at 1.85 Å (180° apart) and 4 K at 3.13 Å. O2 and O3 have 2 Ti at 1.80 to 1.94 Å (111° apart) and 2 K at 2.68 to 2.78 Å. O4 has 2 Ti at 1.74 and 1.97 Å (169° apart) and 2 K at 2.90 Å. O5 and O6 have 4 Ti at 1.96 to 2.28 Å. O7 has 3 Ti (2 at 1.94 and 1 at 2.05 Å). The shortest Ti–Ti distance is 3.07 Å, K–Ti 3.46 Å and K–K 3.78 Å.", "Formation energy: −3.086 eV per atom, from bcc K (space group Im-3m), ω-Ti (space group P6/mmm; PBE0 puts this form 12 meV per atom lower than hcp Ti) and O₂ molecules.", "Magnetism: no moments.", "r²SCAN had relaxed the crystal to 12.69 Å³ per atom.", "Band gap (PBE0): 5.31 eV, indirect, from the zone-boundary point k = (0.5, 0.5, −0.5) to Γ. The least direct gap is 5.38 eV, at a point near k = (1, 0.38, 0). On this structure r²SCAN's gap is 3.33 eV, and its least direct gap is 3.42 eV. Here k is in the reciprocal axes of the conventional cell."]}, "run_times": {"this_calculation": ["r²SCAN single point, 2 runs (21 atoms): 8 s (15 k-points) and 17 s (36 k-points, spin-polarised) on 4 vCPUs.", "r²SCAN single point, 2 runs (21 atoms, 150 k-points): 7 to 10 s each on 16 vCPUs (AMD EPYC).", "r²SCAN relaxation (21 atoms, 36 k-points, 6 steps): 9 s on 16 vCPUs (AMD EPYC).", "PBE0 relaxation (21 atoms, 15 k-points, 6 steps): 51 s on 16 vCPUs (AMD EPYC).", "r²SCAN single point with band energies, 2 runs (21 atoms, 36 k-points): 5 s (bands at 45 k-points) and 11 s (bands at 89 k-points) on 16 vCPUs (AMD EPYC).", "PBE0 single point with band energies (21 atoms, 25 k-points, bands at 5 k-points): 44 s on 16 vCPUs (AMD EPYC).", "Together these used 38 vCPU-minutes."]}}